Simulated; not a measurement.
{"formula": "NaLiMgSe2", "space_group": "P3m1", "property": "band gap", "method": {"name": "HSE06, without phonons or spin–orbit coupling, but for the values that name the coupling", "program": "dft", "known_error": "In our tests on 150 semiconductors to which it gave 1 to 4 eV, HSE06 missed the measured gap by 0.3 eV on average, and was up to about 1 eV too narrow in ionic ones."}, "notes": ["The change that spin–orbit coupling makes to the gap is from HSE06 made self-consistent with it.", "In our tests on 16 gaps under 4 eV, HSE06 with the coupling was 0.2 eV narrower than measured on average, and it can be 1 eV narrower in an ionic crystal."], "values": {"band_gap_eV": 3.1, "gap_type": "direct", "valence_top_at": "Γ", "conduction_bottom_at": "Γ", "least_direct_gap_eV": 3.1, "band_gap_with_spin_orbit_eV": 2.97, "least_direct_gap_with_spin_orbit_eV": 2.97}, "structure": {"cell": {"a": 4.255, "c": 7.11}, "sites": [["Na", "1a", 0, 0, 0], ["Li", "1b", "1/3", "2/3", 0.315], ["Mg", "1c", "2/3", "1/3", 0.5903], ["Se", "1b", "1/3", "2/3", 0.7135], ["Se", "1c", "2/3", "1/3", 0.2338]], "relaxed_in": "r²SCAN", "starting_structure": "a calculated one, made by putting other elements into a structure from the Materials Project or the Crystallography Open Database and relaxing it with the learned potential PET-OMat"}, "ground_state": {"method": "r²SCAN", "program": "dft", "energy_above_hull_meV_per_atom": 0, "band_gap_eV": 2.83, "magnetic_order": "none"}, "run_times": {"this_property": ["HSE06 single point (5 atoms, 108 k-points): 11 s on 16 vCPUs (AMD EPYC).", "r²SCAN+SOC single point with band energies (5 atoms, 75 k-points, with a search for the band edges over many further k-points): 6 s on 16 vCPUs (Intel Xeon).", "HSE06+SOC single point (5 atoms, 108 k-points): 26 s on 16 vCPUs (AMD EPYC).", "Together these used 11 vCPU-minutes."]}}